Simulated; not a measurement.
{"formula": "VWAs4", "space_group": "Cm", "property": "Bader charges", "method": {"name": "r²SCAN, with Bader's analysis of the density", "program": "our DFT code", "known_error": "In our tests on over 100 crystals, our DFT code's and VASP's mean charges of an element differed by 0.01 e in the median, and by about 0.3 e at most, in perchlorates, where our DFT code's match a calculation with all the electrons."}, "notes": ["Sites are numbered by element in the order of the structure's list, and are given only where an element's atoms differ by 0.05 e or more.", "A Bader charge is not an oxidation state: in a salt it's usually smaller, and in an alloy it also counts how the atoms share the space.", "Our own script averages the atoms' charges, and gives any maximum of the density on a bond between two like atoms of a non-metal or metalloid to those atoms.", "Electrons between the atoms, as in an electride, count as an atom's unless the density has a maximum there.", "The values leave out spin–orbit coupling.", "The remaining notes are on the crystal's structure and ground state.", "r²SCAN can give a metal moments that are too large, or that the real one lacks, and can choose the wrong order."], "values": {"mean_charges_e": {"V": 1.14, "W": 0.84, "As": -0.5}, "charges_of_unlike_sites_e": {"As1": -0.35, "As2": -0.4, "As3": -0.6, "As4": -0.64}, "mean_basin_volumes_Å3": {"V": 9.9, "W": 14.7, "As": 18.7}}, "structure": {"cell": {"a": 9.1, "b": 3.322, "c": 7.589, "beta": 119.79}, "sites": [["V", "2a", 0, 0, 0], ["W", "2a", 0.3124, 0, 0.3978], ["As", "2a", 0.0139, 0, 0.6723], ["As", "2a", 0.3042, 0, 0.7362], ["As", "2a", 0.5589, 0, 0.3007], ["As", "2a", 0.7516, 0, 0.0934]], "relaxed_in": "r²SCAN", "starting_structure": "a calculated one from the Open Quantum Materials Database"}, "ground_state": {"method": "r²SCAN", "program": "our DFT code", "energy_above_hull_meV_per_atom": 0, "magnetic_order": "ferromagnetic"}, "run_times": {"this_property": ["Our DFT code, r²SCAN single point with Bader charges (6 atoms, 1,280 k-points, spin-polarised): 72 s on 16 vCPUs (AMD EPYC)."]}}